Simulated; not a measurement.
{"formula": "Ba2Sr2Bi2S", "space_group": "I4/mmm", "property": "infrared spectrum", "method": {"name": "r²SCAN+rVV10, from the harmonic vibrations at Γ and the Born charges, with the response to a field in r²SCAN", "program": "dft", "known_error": "In our tests of r²SCAN on 200 measured infrared and Raman lines of 41 crystals, half of the frequencies were within 1.6% and nine in ten within 7%, soft ones worst, but no intensity was compared with a measurement."}, "notes": ["By symmetry, the optical modes are 2A1g + 2Eg, seen in Raman spectra alone; 3A2u + 4Eu, seen in infrared spectra alone; and B2u, seen in neither.", "Only a few kinds of bond are examined in naming a mode's motion, so it may also stretch others.", "The lines are at their harmonic, transverse frequencies. Stability away from Γ wasn't calculated. Intensities are areas, averaged over directions and for a mole of the formula as it's written. A relative one has the largest as 100, and is null where symmetry forbids the line. Brackets give the direction of the field that is absorbed. Only the main shares of the kinetic energy are given.", "The remaining notes are on the crystal's structure and ground state.", "The ground state's two gaps alone don't show whether spin–orbit coupling has inverted the bands.", "Without spin–orbit coupling, the gap in r²SCAN+rVV10 of a compound of Pb, Bi or Po can be far wider than the real one, as it is in PbTe and Bi₂Te₃.", "With spin–orbit coupling a gap in r²SCAN+rVV10 is usually too narrow, unless the bands are inverted, so it needn't be nearer the real one than the gap without."], "caution": "Some of these results are doubtful; see the notes after them.", "values": {"infrared_active_lines": 7, "strongest_line_cm-1": 327, "its_intensity_km_per_mol": 688, "total_intensity_km_per_mol": 1905, "highest_polar_longitudinal_frequency_cm-1": 338, "lines": [{"frequency_cm-1": 31, "symmetry": "Eu (⊥ c)", "relative_intensity": 40, "raman_active": false, "kinetic_energy": "Ba 67%, Bi 27%"}, {"frequency_cm-1": 44, "symmetry": "Eg", "relative_intensity": null, "raman_active": true, "kinetic_energy": "Bi 99%"}, {"frequency_cm-1": 52, "symmetry": "Eg", "relative_intensity": null, "raman_active": true, "kinetic_energy": "Ba 99%"}, {"frequency_cm-1": 57, "symmetry": "B2u", "relative_intensity": null, "raman_active": false, "kinetic_energy": "Sr 100%"}, {"frequency_cm-1": 65, "symmetry": "Eu (⊥ c)", "relative_intensity": 42, "raman_active": false, "kinetic_energy": "Sr 74%, Bi 24%"}, {"frequency_cm-1": 75, "symmetry": "A1g", "relative_intensity": null, "raman_active": true, "kinetic_energy": "Bi 97%"}, {"frequency_cm-1": 82, "symmetry": "A2u (∥ c)", "relative_intensity": 35, "raman_active": false, "kinetic_energy": "Bi 52%, Sr 29%, Ba 20%"}, {"frequency_cm-1": 98, "symmetry": "A1g", "relative_intensity": null, "raman_active": true, "kinetic_energy": "Ba 97%"}, {"frequency_cm-1": 104, "symmetry": "Eu (⊥ c)", "relative_intensity": 16, "raman_active": false, "kinetic_energy": "Sr 74%, S 22%"}, {"frequency_cm-1": 113, "symmetry": "A2u (∥ c)", "relative_intensity": 0, "raman_active": false, "kinetic_energy": "Sr 52%, Ba 45%"}, {"frequency_cm-1": 155, "symmetry": "A2u (∥ c)", "relative_intensity": 43, "raman_active": false, "kinetic_energy": "S 95%"}, {"frequency_cm-1": 327, "symmetry": "Eu (⊥ c)", "relative_intensity": 100, "raman_active": false, "kinetic_energy": "S 73%, Sr 27%", "motion": "stretches Sr–S"}]}, "structure": {"cell": {"a": 5.515, "c": 18.292}, "sites": [["Ba", "4e", 0, 0, 0.1749], ["Sr", "4c", 0, 0.5, 0], ["Bi", "4e", 0, 0, 0.3694], ["S", "2a", 0, 0, 0]], "relaxed_in": "r²SCAN+rVV10", "starting_structure": "a calculated one from the Alexandria database"}, "ground_state": {"method": "r²SCAN+rVV10", "program": "dft", "energy_above_hull_meV_per_atom": 17, "magnetic_order": "none"}, "notes_on_the_results": {"notes": ["The Born charges, as means over directions and each element's atoms, are 2.58 for Ba, 2.36 for Sr, −3.35 for Bi and −3.18 for S.", "Spin–orbit coupling may invert the bands, and these values, which leave it out, could then be far off."]}, "run_times": {"this_property": ["r²SCAN+rVV10 finite-difference Γ-point phonons with their ground state, 2 runs (7 atoms): 23 s (100 k-points) and 2.6 min (392 k-points) on 16 vCPUs.", "r²SCAN DFPT permittivity and Born charges with their ground state (7 atoms, 100 k-points, 600-point k-mesh for the density and further k-points of its own for the field's response): 72 s on 16 vCPUs (AMD EPYC).", "Together these used 66 vCPU-minutes."]}}